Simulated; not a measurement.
{"formula": "Tm(HCO2)3", "space_group": "R3m", "property": "second-order optical susceptibility", "method": {"name": "r²SCAN perturbation theory to third order, for the electrons at low frequency with the ions held", "program": "Our DFT code, with our own scripts for the figures over directions", "known_error": "In our tests on 17 crystals with gaps over 1.5 eV in r²SCAN, a main entry was typically 15% from the one measured with infrared light and at worst 3 times it, in NaNO₂, and small entries were far rougher."}, "notes": ["The response has local fields but no excitons, and keeps r²SCAN's own gap, which is about 4.5 eV on its k-mesh, though a mesh can miss the band edges.", "d is half of χ⁽²⁾, in Voigt's notation with x along a and z along c. Symmetry, and Kleinman's at low frequency, gives the entries that aren't listed, and all change sign in the inverted crystal.", "A powder's d is Kurtz and Perry's root mean square over orientations, which ignores phase matching. The largest d is a size, without its sign.", "Miller's ratio is the powder's d over the cube of the mean linear susceptibility.", "The tests that give the known error had no compound of Tm.", "The remaining notes are on the crystal's structure and ground state.", "Tm is calculated as trivalent, with its 4f electrons held in the core, so their moment and levels are left out. Its PAW file is pslibrary's, regenerated with an added f projector that was set by agreement with VASP.", "Tm's empty 4f level may really lie below the conduction band, and narrow the gap.", "The gap in r²SCAN is usually too narrow, unless a real 4f level lies inside it."], "caution": "Some of these results are doubtful; see the notes after them.", "values": {"powder_d_pm_per_V": 1.37, "largest_d_with_pump_and_harmonic_polarised_alike_pm_per_V": 1.95, "light_polarised_for_that_d": "at θ = 81° from z and φ = 30° from x", "d_pm_per_V": {"d22": 1.88, "d33": -0.57, "d31": -0.31}, "refractive_indices_for_light_polarised": {"across c": 1.73, "along c": 1.717}, "miller_ratio_pm_per_V": 0.177}, "structure": {"cell": {"a": 10.248, "c": 3.908}, "sites": [["Tm", "3a", 0, 0, 0], ["H", "9b", 0.1613, 0.8387, 0.4809], ["C", "9b", 0.1794, 0.8206, 0.2134], ["O", "9b", 0.1302, 0.8698, 0.9833], ["O", "9b", 0.2497, 0.7503, 0.159]], "relaxed_in": "r²SCAN", "starting_structure": "a calculated one from the Materials Project"}, "ground_state": {"method": "r²SCAN", "program": "our DFT code", "energy_above_hull_meV_per_atom": 132, "magnetic_order_without_4f_moments": "none"}, "notes_on_the_results": {"notes": ["The k-points, the basis and the real-space grids leave an error of up to about 8% of the largest entry of χ⁽²⁾. That is the program's own bound, whose part from the k-points was 2 to 25 times the true error in our tests."]}, "run_times": {"this_property": ["Our DFT code, r²SCAN DFPT Raman tensors and χ⁽²⁾ with their ground state (13 atoms, 4×4×4 k-mesh, 4×4×4 k-mesh for the field's response in a reduced basis): 2.8 min on 16 vCPUs (Intel Xeon)."]}}